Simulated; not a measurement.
{"formula": "Rb2BaCdBi2", "space_group": "Pmc2_1", "property": "refractive index and optical absorption", "method": {"name": "r²SCAN+rVV10 by independent particles, moved to HSE06's gap, without excitons, local fields, phonons or spin–orbit coupling", "program": "dft"}, "notes": ["The remaining notes are on the crystal's structure and ground state.", "Without spin–orbit coupling, the gap in r²SCAN+rVV10 of a compound of Pb, Bi or Po can be far wider than the real one, as it is in PbTe and Bi₂Te₃."], "caution": "Some of these results are doubtful; see the notes after them.", "values": {"refractive_index_at_589_nm": null, "onset_of_direct_absorption_at_1_per_μm_eV": null}, "structure": {"cell": {"a": 5.21, "b": 10.326, "c": 8.655}, "sites": [["Rb", "2a", 0, 0.1594, 0], ["Rb", "2b", 0.5, 0.0759, 0.3176], ["Ba", "2a", 0, 0.4566, 0.3364], ["Cd", "2b", 0.5, 0.3279, 0.6833], ["Bi", "2a", 0, 0.1899, 0.5936], ["Bi", "2b", 0.5, 0.3907, 0.0497]], "relaxed_in": "r²SCAN+rVV10", "starting_structure": "a calculated one, made by putting other elements into a structure from the Materials Project or the Crystallography Open Database and relaxing it with the learned potential PET-OMat"}, "ground_state": {"method": "r²SCAN+rVV10", "program": "dft", "energy_above_hull_meV_per_atom": 0, "magnetic_order": "none"}, "notes_on_the_results": {"notes": ["The unshifted direct gap is under 0.15 eV. The dipoles grow as one over that gap, and a shift doesn't shrink them, so the absorption near the edge can be far too high. So none of the figures in these notes is given as a value.", "Optical spectrum by independent particles, in the DFT code with r²SCAN+rVV10, without excitons, local fields, phonons or spin–orbit coupling. Every transition is moved up by 0.08 eV, which makes the least direct gap 0.21 eV, as in HSE06. That is also its band gap, to within 0.02 eV.", "The transition across r²SCAN+rVV10's least direct gap, at Γ, is allowed: its Kane energy 2|p|²/m is 2.73 eV, as a mean over polarisations (3.9 along a, 0.00 along b and 4.3 along c). That is summed over the 2 transitions within about 0.03 eV of the lowest.", "Averaged over polarisations, absorption reaches 1 per μm (10⁴ cm⁻¹) at 0.28 eV, which is 0.08 eV above the band gap of 0.20 eV, and 10 per μm at 1.46 eV. At 589 nm (2.10 eV) it is 33 per μm.", "Some polarisation reaches 1 per μm at 0.24 eV, and at 0.54 eV all of them do, a spread of 0.29 eV. By axis, it is first reached at 0.24 eV along a, 0.54 eV along b and 0.25 eV along c.", "Up to 7 eV, the mean ε₂, smoothed by 0.1 eV, has a peak of 13 at 3.1 eV.", "With the ions held, the mean permittivity is 13.48 in the static limit, for a long-wave index of 3.67 and a birefringence of 0.481. At 589 nm the mean refractive index is 3.65 (4.08 along a, 3.42 along b and 3.47 along c), with a birefringence of 0.666. That photon's energy lies above the direct gap, so the index there is the real part of a complex one, and can change fast with the wavelength. The mean index doesn't rise from 656 nm to 486, where it is 4.12 and 3.20, so it has no Abbe number.", "Sunlight (AM1.5G) offers 69.0 mA/cm² above the band gap of 0.20 eV, of which a film 500 nm thick on a mirror, with no reflection at its front, absorbs 67.1. With only the radiative loss of a perfect absorber with that gap, the film's efficiency would be 1.5%.", "With Bi, spin–orbit coupling could lower the edge by anything from almost nothing to about 1.2 eV, and no value from this spectrum is corrected for that. If p, d or f levels of Bi form a band edge, spin–orbit coupling mixes them, which can shrink the spread between polarisations."], "on_the_method": {"known_error": "Our tests don't cover a spectrum that fails its checks."}}, "run_times": {"this_property": ["HSE06 single point (12 atoms, 32 k-points): 48 s on 32 vCPUs (Intel Xeon).", "HSE06 single point with band energies, 3 runs (12 atoms, 32 k-points, bands at 4 k-points): 24 to 61 s each on 32 vCPUs, summing to 2.2 min.", "r²SCAN+rVV10 single point with independent-particle optics (12 atoms, 144 k-points, 72-point k-mesh for the optics, 167 bands, k·p interpolation between the k-points): 75 s on 16 vCPUs (Intel Xeon).", "r²SCAN+rVV10 single point with independent-particle optics (12 atoms, 144 k-points, 1 k-point for the optics, 27 empty bands): 48 s on 16 vCPUs (Intel Xeon).", "Together these used 2.1 vCPU-hours."]}}